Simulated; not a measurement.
{"title": "Infrared bands before and after a step. Co-reactant's ligand exchange, on β-Si₃N₄(0001) with 6.0 NH₂ and 6.0 NH per nm²: first MoF₆ binds at N–H and loses F as HF; and in this step NH₃ replaces the grafted group's F with NH₂, releasing HF", "sort": "co-reactant's ligand exchange", "process": "Steps of this sort occur in a co-reactant's half-cycle of atomic layer deposition. These molecules and this surface are one of many combinations that were calculated for comparison, and need not be a working process.", "equation": "N–MoF₅* + NH₃ → N–MoF₄(NH₂)* + HF", "notation": "A star marks what is bound to the surface. The atoms before a grafted atom count the surface's hydrogens that its ligands have taken, and it may be bonded to more.", "surface": "β-Si₃N₄(0001) with 6.0 NH₂ and 6.0 NH per nm², carrying the product of N–H* + MoF₆ → N–MoF₅* + HF. Its Mo atom is bonded to one N of the face's own. Beyond those equations, a proton has moved between the face's own groups, making an NH₂ bonded to two Si", "molecules": ["MoF₆, molybdenum hexafluoride", "NH₃, ammonia", "HF, hydrogen fluoride"], "series": [{"series": "on several surfaces: first MoF₆ binds at X–H and loses F as HF; and in this step NH₃ replaces the grafted group's F with NH₂, releasing HF", "what_changes": "the surface", "here": "β-Si₃N₄(0001) with 6.0 NH₂ and 6.0 NH per nm²"}, {"series": "on β-Si₃N₄(0001) with 6.0 NH₂ and 6.0 NH per nm²: first MF₆ binds at N–H and loses F as HF; and in this step NH₃ replaces the grafted group's F with NH₂, releasing HF", "what_changes": "the central atom M", "here": "Mo"}, {"series": "on β-Si₃N₄(0001) with 6.0 NH₂ and 6.0 NH per nm²: first MoF₆ binds at N–H and loses F as HF; and in this step HY replaces the grafted group's F with Y, releasing HF", "what_changes": "the molecule HY", "here": "NH₃"}], "method": {"structures": "The slab was cut from the bulk crystal, with five atomic planes. Its lowest layers are held at the bulk's places, and their cut bonds are capped with H. Its top was annealed with the learned potential PET-MAD-S 1.6, and r²SCAN+rVV10 then chose among several forms. The cell has r²SCAN+rVV10's own lattice constants. The crystal's own narrow channels run straight through the slab, to its held back. A learned potential (or in a few steps a rule) proposed the step's product, and r²SCAN+rVV10 in our DFT code relaxed it and the surface before the step. Lower forms may exist. The periodic cell is 13.16 by 13.16 Å at 120°, with about 10 Å of vacuum along z. For this record each method relaxed all but the 60 held atoms again, in that same cell, by our quasi-Newton optimiser on VASP's forces, to 0.015 eV/Å unless a doubt says otherwise.", "dft": "Plane-wave PAW DFT in VASP 6.6.1, with a cutoff of 520 eV, the Γ point alone, Gaussian smearing of 0.01 eV, a dipole correction, and no spin unless a note says so. A value is r²SCAN+rVV10's unless it names another method.", "vibrations": "Each method's force constants are from central differences of its forces, at ±0.03 Å, or ±0.015 Å for an H on C, N, O, F or another H. Only the atoms whose positions are listed move: the added and the reacting groups, some other groups whose bond to H the step stretches, shortens or turns, and some of the atoms that hold them. The others are held in place, and atoms that a translation of the slab relates share their constants.", "bands": "A band gathers nearby modes with one assignment, and gives their summed intensity and their mean wavenumber, weighted by the intensities of r²SCAN+rVV10's modes. Another method's modes, and those with every moving H replaced by D, are matched by overlap, and left out where that is poor. Modes under 300 cm⁻¹ aren't given, nor the slab's own, nor most that are dark because like groups move out of phase. A band's coupling is the kinetic energy that the held neighbours would have as free masses, as a share of its own. It's stated from 4%, where the band is less sure, and the band is left out from 8%, or from 30% for a ligand's own motion. Some that are given still lie among the slab's own phonons, and would mix with them.", "assignments": "Our code makes the assignments, by each bond's share of the potential energy and the bends' kinetic energies. Shares are rough for bends, and for bonds in a ring or a bridge, so a name with a share under half is unsure too. “On” lists a group's bonded neighbours, and a dash says nothing of a bond's order. Symmetric and antisymmetric compare a bridge's bonds to like atoms, and otherwise the like bonds of the atom that is named first. A skeletal bend changes the directions of the named atom's bonds to heavy atoms. Its share is scaled down above 1100 cm⁻¹, where such motion is mostly recoil. A group is called hydrogen-bonded if its H points towards a C, N, O or F within 2.2 Å, and weakly so within 2.6 Å. Those limits are 2.3 and 2.9 Å for a heavier chalcogen or halogen, and 1.8 and 2.05 Å for a hydride. A force constant is the Cartesian one between the bond's two atoms, along the bond, and not a valence one.", "intensities": "An intensity is the usual double-harmonic one, per mole of cells, for only the named directions of the field. The normal one is from the slope of the whole cell's dipole, so it includes the slab's screening, and is that for a field in the vacuum. That slope is found from the forces in fields of ±0.1 V/Å in PBEsol, and otherwise from the displacements. The in-plane one sums both directions, from PBEsol's Born charges by perturbation theory, with no dipole correction. These are rough on so few k-points, and what their sum misses zero by is taken off the slab's own heavy atoms.", "anharmonicity": "“With anharmonicity” is an estimate for stretches of H, which takes each bond as a Morse oscillator whose exponent is from DFT's forces at ±0.06 Å, with one exponent for all of a carbon's H. It's rough for hydrogen-bonded groups."}, "known_errors": ["Against 27 measured bands of groups on oxides and nitrides, mostly as powders or films, r²SCAN+rVV10's wavenumbers (with anharmonicity for stretches of H, and otherwise harmonic) are a median 1.5% off, or 27 cm⁻¹, with 11 too high. 25 are within 6%, and the worst is 9% off. Of 24 differences of 20 cm⁻¹ or more between like bands, 19 have the right sign, and their median error is 60%. 2 more measured bands couldn't be matched with a calculated one. 1 hadn't finished, and couldn't turn the verdict. That missed our marks, which were a median of 2.5%, nine in ten within 6%, four signs in five, and differences to 50%.", "Intensities weren't checked on surfaces. In 21 measured bands of 8 small gases, r²SCAN+rVV10's are a median 18% off, and lie between 0.7 and 1.6 times the measured ones, which are themselves unsure by 10 to 20%.", "The former's intensities of over 10 km/mol changed by a median of under 1% (at most 87%).", "The former's intensities of over 10 km/mol changed by a median 3% (at most 25%).", "Wavenumbers are unscaled, and are for this one structure at rest, with its periodic images moving in phase. Overtones, Fermi resonances, line widths, temperature, other conformers and sites, and coupling to groups that are held are all left out."], "before_the_step": {"moving_atoms": "MoSi₇N₉H₁₅F₅", "modes_given": "41 of 111", "bands": [{"assignment": "antisymmetric N–H stretch of weakly hydrogen-bonded NH₂ on Si", "at": "N141 N142 N143 N151 N152", "modes": 5, "harmonic_per_cm": {"r²SCAN+rVV10": 3607, "rev-vdW-DF2": 3502, "PBEsol": 3513}, "range_per_cm": [3587, 3631], "with_anharmonicity_per_cm": 3450, "harmonic_with_D_per_cm": 2658, "bond_Å": {"r²SCAN+rVV10": 1.01, "rev-vdW-DF2": 1.02, "PBEsol": 1.021}, "force_constant_eV_per_Å2": 42.2, "hydrogen_bond": "2.38 Å from H to F or N"}, {"assignment": "antisymmetric N–H stretch of hydrogen-bonded NH₂ on Si", "at": "N150", "modes": 1, "harmonic_per_cm": {"r²SCAN+rVV10": 3575, "rev-vdW-DF2": 3468, "PBEsol": 3474}, "with_anharmonicity_per_cm": 3416, "harmonic_with_D_per_cm": 2634, "bond_Å": {"r²SCAN+rVV10": 1.013, "rev-vdW-DF2": 1.022, "PBEsol": 1.025}, "force_constant_eV_per_Å2": 41.2, "hydrogen_bond": "2.36 Å from H to F or N"}, {"assignment": "symmetric N–H stretch of weakly hydrogen-bonded NH₂ on Si", "at": "N141 N142 N143 N151 N152", "modes": 5, "harmonic_per_cm": {"r²SCAN+rVV10": 3514, "rev-vdW-DF2": 3410, "PBEsol": 3407}, "range_per_cm": [3472, 3538], "by_field_per_cm": {"normal": 3497, "in_plane": 3516}, "with_anharmonicity_per_cm": 3357, "harmonic_with_D_per_cm": 2542, "bond_Å": {"r²SCAN+rVV10": 1.012, "rev-vdW-DF2": 1.022, "PBEsol": 1.023}, "force_constant_eV_per_Å2": 41.8, "hydrogen_bond": "2.40 Å from H to F or N"}, {"assignment": "symmetric N–H stretch of hydrogen-bonded NH₂ on Si", "at": "N150", "modes": 1, "harmonic_per_cm": {"r²SCAN+rVV10": 3486, "rev-vdW-DF2": 3382, "PBEsol": 3346}, "with_anharmonicity_per_cm": 3328, "harmonic_with_D_per_cm": 2521, "bond_Å": {"r²SCAN+rVV10": 1.013, "rev-vdW-DF2": 1.023, "PBEsol": 1.025}, "force_constant_eV_per_Å2": 41.2, "hydrogen_bond": "2.38 Å from H to F or N"}, {"assignment": "N–H stretch of weakly hydrogen-bonded NH on two Si", "at": "N98", "modes": 1, "harmonic_per_cm": {"r²SCAN+rVV10": 3358, "rev-vdW-DF2": 3223, "PBEsol": 3120}, "with_anharmonicity_per_cm": 3182, "harmonic_with_D_per_cm": 2454, "bond_Å": {"r²SCAN+rVV10": 1.023, "rev-vdW-DF2": 1.034, "PBEsol": 1.043}, "force_constant_eV_per_Å2": 37.3, "hydrogen_bond": "2.21 Å from H to N"}, {"assignment": "N–H stretch of hydrogen-bonded NH₂ on two Si", "at": "N104", "modes": 1, "harmonic_per_cm": {"r²SCAN+rVV10": 3002, "rev-vdW-DF2": 2881, "PBEsol": 2745}, "with_anharmonicity_per_cm": 2767, "harmonic_with_D_per_cm": 2193, "bond_Å": {"r²SCAN+rVV10": 1.044, "rev-vdW-DF2": 1.057, "PBEsol": 1.068}, "force_constant_eV_per_Å2": 29.1, "hydrogen_bond": "1.80 Å from H to N"}, {"assignment": "N–H stretch of hydrogen-bonded NH₂ on two Si", "at": "N104", "modes": 1, "harmonic_per_cm": {"r²SCAN+rVV10": 2935, "rev-vdW-DF2": 2792, "PBEsol": 2592}, "with_anharmonicity_per_cm": 2694, "harmonic_with_D_per_cm": 2145, "bond_Å": {"r²SCAN+rVV10": 1.049, "rev-vdW-DF2": 1.062, "PBEsol": 1.078}, "force_constant_eV_per_Å2": 28.6, "hydrogen_bond": "1.95 Å from H to N"}, {"assignment": "scissor of NH₂ on two Si", "at": "N104", "modes": 1, "harmonic_per_cm": {"r²SCAN+rVV10": 1585, "rev-vdW-DF2": 1547, "PBEsol": 1531}, "harmonic_with_D_per_cm": 1155}, {"assignment": "scissor of NH₂ on Si", "modes": 6, "harmonic_per_cm": {"r²SCAN+rVV10": 1552, "rev-vdW-DF2": 1502, "PBEsol": 1464}, "range_per_cm": [1536, 1559], "by_field_per_cm": {"normal": 1556, "in_plane": 1542}, "harmonic_with_D_per_cm": 1167}, {"assignment": "wag of NH₂ on two Si", "at": "N104", "share_percent": 80, "modes": 1, "harmonic_per_cm": {"r²SCAN+rVV10": 1263, "rev-vdW-DF2": 1239, "PBEsol": 1259}, "harmonic_with_D_per_cm": 979}, {"assignment": "bend of NH on two Si", "at": "N98", "modes": 1, "harmonic_per_cm": {"r²SCAN+rVV10": 1227, "rev-vdW-DF2": 1202, "PBEsol": 1202}}, {"assignment": "twist of NH₂ on two Si", "at": "N104", "share_percent": 57, "mixed_with": "Mo–N stretch of N on Mo and Si (18%)", "modes": 1, "harmonic_per_cm": {"r²SCAN+rVV10": 1155, "rev-vdW-DF2": 1126, "PBEsol": 1133}}, {"assignment": "Mo–N stretch of N on Mo and Si", "at": "N134", "share_percent": 35, "mixed_with": "Si–N stretch of N on Mo and Si (33%); twist of NH₂ on two Si (16%)", "modes": 1, "harmonic_per_cm": {"r²SCAN+rVV10": 1108, "rev-vdW-DF2": 1069, "PBEsol": 1071}, "bond_Å": {"r²SCAN+rVV10": 1.768, "rev-vdW-DF2": 1.783, "PBEsol": 1.784}, "force_constant_eV_per_Å2": 31.6}, {"assignment": "Si–N stretch of NH₂ on Si", "share_percent": 73, "mixed_with": "motion of the slab's own bonds (16%)", "coupling_percent": 4, "modes": 6, "harmonic_per_cm": {"r²SCAN+rVV10": 870, "rev-vdW-DF2": 844, "PBEsol": 850}, "range_per_cm": [858, 895], "by_field_per_cm": {"normal": 879, "in_plane": 868}, "harmonic_with_D_per_cm": 826, "bond_Å": {"r²SCAN+rVV10": 1.713, "rev-vdW-DF2": 1.726, "PBEsol": 1.72}, "force_constant_eV_per_Å2": 21.9}, {"assignment": "rock of NH₂ on Si", "at": "N141 N142 N143 N150 N151", "share_percent": 67, "mixed_with": "Si–N stretch of NH₂ on Si (12%); motion of the slab's own bonds (12%)", "modes": 5, "harmonic_per_cm": {"r²SCAN+rVV10": 869, "rev-vdW-DF2": 851, "PBEsol": 857}, "range_per_cm": [848, 913], "by_field_per_cm": {"normal": 894, "in_plane": 868}}, {"assignment": "rock of NH₂ on Si", "at": "N152", "share_percent": 63, "mixed_with": "bend of NH on two Si (18%)", "modes": 1, "harmonic_per_cm": {"r²SCAN+rVV10": 811, "rev-vdW-DF2": 791, "PBEsol": 782}, "normal_intensity_km_per_mol": {"r²SCAN+rVV10": 0.5, "rev-vdW-DF2": 0.3, "PBEsol": 1.0}}, {"assignment": "bend of NH on two Si", "at": "N98", "share_percent": 44, "mixed_with": "rock of NH₂ on Si (35%)", "modes": 1, "harmonic_per_cm": {"r²SCAN+rVV10": 807, "rev-vdW-DF2": 803}, "normal_intensity_km_per_mol": {"r²SCAN+rVV10": 0.2, "rev-vdW-DF2": 0.1}}, {"assignment": "rock of NH₂ on two Si", "at": "N104", "share_percent": 76, "modes": 1, "harmonic_per_cm": {"r²SCAN+rVV10": 778, "rev-vdW-DF2": 772, "PBEsol": 816}}, {"assignment": "antisymmetric Si–N stretch of NH₂ on two Si", "at": "N104", "coupling_percent": 5, "modes": 1, "harmonic_per_cm": {"r²SCAN+rVV10": 731, "rev-vdW-DF2": 715, "PBEsol": 729}, "bond_Å": {"r²SCAN+rVV10": 1.825, "rev-vdW-DF2": 1.832, "PBEsol": 1.821}, "force_constant_eV_per_Å2": 9.7}], "strongest_left_out_for_their_coupling": ["antisymmetric Mo–F stretch of F on Mo", "Mo–F stretch of F on Mo", "wag of NH₂ on Si", "symmetric Mo–F stretch of F on Mo", "torsion of NH₂ on Si", "skeletal bend at Si on four N"]}, "after_the_step": {"moving_atoms": "MoSi₇N₁₀H₁₇F₄", "modes_given": "48 of 117", "bands": [{"assignment": "antisymmetric N–H stretch of hydrogen-bonded NH₂ on Si", "at": "N141", "modes": 1, "harmonic_per_cm": {"r²SCAN+rVV10": 3653, "rev-vdW-DF2": 3547, "PBEsol": 3547}, "with_anharmonicity_per_cm": 3496, "harmonic_with_D_per_cm": 2692, "bond_Å": {"r²SCAN+rVV10": 1.006, "rev-vdW-DF2": 1.015, "PBEsol": 1.018}, "force_constant_eV_per_Å2": 43.4, "hydrogen_bond": "2.33 Å from H to N"}, {"assignment": "antisymmetric N–H stretch of NH₂ on Mo", "at": "N165", "mixed_with": "antisymmetric N–H stretch of weakly hydrogen-bonded NH₂ on Si (16%)", "modes": 1, "harmonic_per_cm": {"r²SCAN+rVV10": 3615, "rev-vdW-DF2": 3507, "PBEsol": 3535}, "with_anharmonicity_per_cm": 3458, "harmonic_with_D_per_cm": 2669, "bond_Å": {"r²SCAN+rVV10": 1.011, "rev-vdW-DF2": 1.021, "PBEsol": 1.021}, "force_constant_eV_per_Å2": 42.4}, {"assignment": "antisymmetric N–H stretch of weakly hydrogen-bonded NH₂ on Si", "at": "N143 N151", "modes": 2, "harmonic_per_cm": {"r²SCAN+rVV10": 3602, "rev-vdW-DF2": 3498, "PBEsol": 3512}, "range_per_cm": [3592, 3617], "by_field_per_cm": {"normal": 3610, "in_plane": 3601}, "with_anharmonicity_per_cm": 3444, "harmonic_with_D_per_cm": 2654, "bond_Å": {"r²SCAN+rVV10": 1.011, "rev-vdW-DF2": 1.02, "PBEsol": 1.022}, "force_constant_eV_per_Å2": 42.0, "hydrogen_bond": "2.33 Å from H to N"}, {"assignment": "antisymmetric N–H stretch of hydrogen-bonded NH₂ on Si", "at": "N142 N150 N152", "modes": 3, "harmonic_per_cm": {"r²SCAN+rVV10": 3568, "rev-vdW-DF2": 3459, "PBEsol": 3455}, "range_per_cm": [3563, 3579], "with_anharmonicity_per_cm": 3409, "harmonic_with_D_per_cm": 2627, "bond_Å": {"r²SCAN+rVV10": 1.013, "rev-vdW-DF2": 1.022, "PBEsol": 1.025}, "force_constant_eV_per_Å2": 41.2, "hydrogen_bond": "2.23 Å from H to F or N"}, {"assignment": "symmetric N–H stretch of hydrogen-bonded NH₂ on Si", "at": "N141 N152", "modes": 2, "harmonic_per_cm": {"r²SCAN+rVV10": 3524, "rev-vdW-DF2": 3418, "PBEsol": 3414}, "range_per_cm": [3510, 3538], "by_field_per_cm": {"normal": 3531, "in_plane": 3524}, "with_anharmonicity_per_cm": 3366, "harmonic_with_D_per_cm": 2552, "bond_Å": {"r²SCAN+rVV10": 1.011, "rev-vdW-DF2": 1.02, "PBEsol": 1.022}, "force_constant_eV_per_Å2": 42.0, "hydrogen_bond": "2.26 Å from H to F or N"}, {"assignment": "symmetric N–H stretch of weakly hydrogen-bonded NH₂ on Si", "at": "N143 N151", "modes": 2, "harmonic_per_cm": {"r²SCAN+rVV10": 3501, "rev-vdW-DF2": 3398, "PBEsol": 3401}, "range_per_cm": [3494, 3510], "with_anharmonicity_per_cm": 3343, "harmonic_with_D_per_cm": 2531, "bond_Å": {"r²SCAN+rVV10": 1.011, "rev-vdW-DF2": 1.021, "PBEsol": 1.022}, "force_constant_eV_per_Å2": 41.9, "hydrogen_bond": "2.33 Å from H to N"}, {"assignment": "symmetric N–H stretch of NH₂ on Mo", "at": "N165", "modes": 1, "harmonic_per_cm": {"r²SCAN+rVV10": 3495, "rev-vdW-DF2": 3392, "PBEsol": 3412}, "with_anharmonicity_per_cm": 3338, "harmonic_with_D_per_cm": 2524, "bond_Å": {"r²SCAN+rVV10": 1.012, "rev-vdW-DF2": 1.021, "PBEsol": 1.022}, "force_constant_eV_per_Å2": 42.3}, {"assignment": "symmetric N–H stretch of hydrogen-bonded NH₂ on Si", "at": "N142 N150", "modes": 2, "harmonic_per_cm": {"r²SCAN+rVV10": 3473, "rev-vdW-DF2": 3363, "PBEsol": 3324}, "with_anharmonicity_per_cm": 3312, "harmonic_with_D_per_cm": 2511, "bond_Å": {"r²SCAN+rVV10": 1.014, "rev-vdW-DF2": 1.024, "PBEsol": 1.027}, "force_constant_eV_per_Å2": 40.7, "hydrogen_bond": "2.17 Å from H to F or N"}, {"assignment": "N–H stretch of weakly hydrogen-bonded NH on two Si", "at": "N98", "modes": 1, "harmonic_per_cm": {"r²SCAN+rVV10": 3452, "rev-vdW-DF2": 3358, "PBEsol": 3356}, "with_anharmonicity_per_cm": 3289, "harmonic_with_D_per_cm": 2523, "bond_Å": {"r²SCAN+rVV10": 1.018, "rev-vdW-DF2": 1.027, "PBEsol": 1.029}, "force_constant_eV_per_Å2": 39.6, "hydrogen_bond": "2.25 Å from H to F"}, {"assignment": "symmetric N–H stretch of hydrogen-bonded NH₂ on two Si", "at": "N104", "modes": 1, "harmonic_per_cm": {"r²SCAN+rVV10": 3130, "rev-vdW-DF2": 2916, "PBEsol": 2717}, "with_anharmonicity_per_cm": 2927, "harmonic_with_D_per_cm": 2266, "bond_Å": {"r²SCAN+rVV10": 1.039, "rev-vdW-DF2": 1.055, "PBEsol": 1.068}, "force_constant_eV_per_Å2": 31.9, "hydrogen_bond": "2.14 Å from H to N"}, {"assignment": "antisymmetric N–H stretch of hydrogen-bonded NH₂ on two Si", "at": "N104", "modes": 1, "harmonic_per_cm": {"r²SCAN+rVV10": 3123, "rev-vdW-DF2": 2964, "PBEsol": 2854}, "with_anharmonicity_per_cm": 2914, "harmonic_with_D_per_cm": 2297, "bond_Å": {"r²SCAN+rVV10": 1.038, "rev-vdW-DF2": 1.052, "PBEsol": 1.062}, "force_constant_eV_per_Å2": 31.4, "hydrogen_bond": "1.87 Å from H to N"}, {"assignment": "scissor of NH₂ on two Si", "at": "N104", "modes": 1, "harmonic_per_cm": {"r²SCAN+rVV10": 1575, "rev-vdW-DF2": 1535, "PBEsol": 1517}, "harmonic_with_D_per_cm": 1149}, {"assignment": "scissor of NH₂ on Si", "modes": 6, "harmonic_per_cm": {"r²SCAN+rVV10": 1574, "rev-vdW-DF2": 1527, "PBEsol": 1501}, "range_per_cm": [1533, 1593], "by_field_per_cm": {"normal": 1562, "in_plane": 1580}, "harmonic_with_D_per_cm": 1181}, {"assignment": "scissor of NH₂ on Mo", "at": "N165", "modes": 1, "harmonic_per_cm": {"r²SCAN+rVV10": 1520, "rev-vdW-DF2": 1479, "PBEsol": 1453}, "harmonic_with_D_per_cm": 1144}, {"assignment": "wag of NH₂ on two Si", "at": "N104", "modes": 1, "harmonic_per_cm": {"r²SCAN+rVV10": 1222, "rev-vdW-DF2": 1211, "PBEsol": 1233}, "harmonic_with_D_per_cm": 959}, {"assignment": "bend of NH on two Si", "at": "N98", "modes": 1, "harmonic_per_cm": {"r²SCAN+rVV10": 1185, "rev-vdW-DF2": 1150, "PBEsol": 1128}, "normal_intensity_km_per_mol": {"r²SCAN+rVV10": 1.6, "rev-vdW-DF2": 2.9, "PBEsol": 2.4}}, {"assignment": "twist of NH₂ on two Si", "at": "N104", "share_percent": 59, "mixed_with": "Mo–N stretch of N on Mo and Si (20%)", "modes": 1, "harmonic_per_cm": {"r²SCAN+rVV10": 1131, "rev-vdW-DF2": 1110, "PBEsol": 1115}}, {"assignment": "Mo–N stretch of N on Mo and Si", "at": "N134", "share_percent": 37, "mixed_with": "Si–N stretch of N on Mo and Si (27%); twist of NH₂ on two Si (22%)", "modes": 1, "harmonic_per_cm": {"r²SCAN+rVV10": 1091, "rev-vdW-DF2": 1060, "PBEsol": 1063}, "bond_Å": {"r²SCAN+rVV10": 1.767, "rev-vdW-DF2": 1.781, "PBEsol": 1.778}, "force_constant_eV_per_Å2": 31.9}, {"assignment": "rock of NH₂ on Si", "at": "N142 N150 N151", "share_percent": 67, "mixed_with": "Si–N stretch of NH₂ on Si (13%)", "coupling_percent": 4, "modes": 4, "harmonic_per_cm": {"r²SCAN+rVV10": 891, "rev-vdW-DF2": 867, "PBEsol": 882}, "range_per_cm": [865, 925], "by_field_per_cm": {"normal": 901, "in_plane": 891}, "harmonic_with_D_per_cm": 720}, {"assignment": "Si–N stretch of NH₂ on Si", "share_percent": 63, "mixed_with": "motion of the slab's own bonds (16%); rock of NH₂ on Si (15%)", "modes": 7, "harmonic_per_cm": {"r²SCAN+rVV10": 883, "rev-vdW-DF2": 853, "PBEsol": 862}, "range_per_cm": [845, 913], "by_field_per_cm": {"normal": 887, "in_plane": 882}, "harmonic_with_D_per_cm": 824, "bond_Å": {"r²SCAN+rVV10": 1.711, "rev-vdW-DF2": 1.723, "PBEsol": 1.717}, "force_constant_eV_per_Å2": 22.3}, {"assignment": "rock of NH₂ on Si", "at": "N141", "share_percent": 78, "modes": 1, "harmonic_per_cm": {"r²SCAN+rVV10": 814, "rev-vdW-DF2": 783, "PBEsol": 778}, "harmonic_with_D_per_cm": 676, "normal_intensity_km_per_mol": {"r²SCAN+rVV10": 0.4, "rev-vdW-DF2": 1.2, "PBEsol": 0.7}}, {"assignment": "rock of NH₂ on two Si", "at": "N104", "share_percent": 79, "coupling_percent": 5, "modes": 1, "harmonic_per_cm": {"r²SCAN+rVV10": 750, "rev-vdW-DF2": 751, "PBEsol": 791}}, {"assignment": "antisymmetric Si–N stretch of NH₂ on two Si", "at": "N104", "share_percent": 41, "mixed_with": "bend of NH on two Si (21%)", "coupling_percent": 5, "modes": 2, "harmonic_per_cm": {"r²SCAN+rVV10": 735, "rev-vdW-DF2": 725, "PBEsol": 735}, "range_per_cm": [723, 736], "by_field_per_cm": {"normal": 726, "in_plane": 735}, "bond_Å": {"r²SCAN+rVV10": 1.83, "rev-vdW-DF2": 1.835, "PBEsol": 1.822}, "force_constant_eV_per_Å2": 9.6}, {"assignment": "rock of NH₂ on Mo", "at": "N165", "share_percent": 73, "modes": 1, "harmonic_per_cm": {"r²SCAN+rVV10": 723, "rev-vdW-DF2": 698, "PBEsol": 697}}, {"assignment": "Mo–N stretch of NH₂ on Mo", "at": "N165", "share_percent": 73, "modes": 1, "harmonic_per_cm": {"r²SCAN+rVV10": 691, "rev-vdW-DF2": 668, "PBEsol": 680}, "bond_Å": {"r²SCAN+rVV10": 1.933, "rev-vdW-DF2": 1.945, "PBEsol": 1.932}, "force_constant_eV_per_Å2": 20.1}, {"assignment": "wag of NH₂ on Mo", "at": "N165", "share_percent": 60, "mixed_with": "torsion of NH₂ on Mo (22%)", "modes": 1, "harmonic_per_cm": {"r²SCAN+rVV10": 640, "rev-vdW-DF2": 620, "PBEsol": 626}, "normal_intensity_km_per_mol": {"r²SCAN+rVV10": 0.2, "rev-vdW-DF2": 0.6, "PBEsol": 0.2}}, {"assignment": "antisymmetric Mo–F stretch of F on Mo", "at": "F162", "share_percent": 63, "mixed_with": "torsion of NH₂ on Si (17%)", "coupling_percent": 15, "modes": 1, "harmonic_per_cm": {"r²SCAN+rVV10": 478, "rev-vdW-DF2": 460, "PBEsol": 462}, "bond_Å": {"r²SCAN+rVV10": 1.974, "rev-vdW-DF2": 1.984, "PBEsol": 1.969}, "force_constant_eV_per_Å2": 10.4}], "strongest_left_out_for_their_coupling": ["torsion of NH₂ on Si", "antisymmetric Mo–F stretch of F on Mo", "wag of NH₂ on Si", "Mo–F stretch of F on Mo", "symmetric Si–N stretch of NH on two Si", "antisymmetric Si–N stretch of NH on two Si"]}, "difference_spectrum": {"about": "r²SCAN+rVV10's harmonic spectrum of the moving groups alone, after the step less before, for a field along the normal, with Gaussian lines 20 cm⁻¹ wide at half height. These are its largest peaks above 990 cm⁻¹ that come from the bands given, each as the km/mol of one line of the same height. A band that only shifts makes a loss beside a gain, though one of the two can be too low or too weak to be listed. Gases aren't included. Nor are any groups that were held, whose intensities can change by as much or more, as an adsorbate screens or turns them.", "peaks": [{"per_cm": 3563, "mostly": "antisymmetric N–H stretch of hydrogen-bonded NH₂ on Si"}, {"per_cm": 3127, "mostly": "symmetric N–H stretch of hydrogen-bonded NH₂ on two Si"}, {"per_cm": 3002, "mostly": "N–H stretch of hydrogen-bonded NH₂ on two Si"}, {"per_cm": 1595, "mostly": "scissor of NH₂ on Si"}, {"per_cm": 1576, "mostly": "scissor of NH₂ on two Si"}, {"per_cm": 1555, "mostly": "scissor of NH₂ on Si"}, {"per_cm": 1532, "mostly": "scissor of NH₂ on Si"}, {"per_cm": 1263, "mostly": "wag of NH₂ on two Si"}, {"per_cm": 1156, "mostly": "twist of NH₂ on two Si"}, {"per_cm": 1133, "mostly": "twist of NH₂ on two Si"}, {"per_cm": 1109, "mostly": "Mo–N stretch of N on Mo and Si"}, {"per_cm": 1089, "mostly": "Mo–N stretch of N on Mo and Si"}], "held_groups": "By PBEsol's forces in fields of ±0.1 V/Å, and with each bond as a local mode, the held bonds' stretches' summed normal intensity goes from 129 to 133 km/mol for 11 N–H."}, "run_times": ["r²SCAN+rVV10 relaxation in VASP, after a rough warm-up in PBEsol, 2 runs (164 to 166 atoms): 1,668 to 1,780 s each on 32 vCPUs (AMD EPYC).", "r²SCAN+rVV10 force constants and dipole derivatives by finite differences in VASP, after a rough warm-up in PBEsol, 33 runs (164 to 166 atoms): 1,361 to 16,084 s each on 32 vCPUs (AMD EPYC, Intel Xeon).", "rev-vdW-DF2 relaxation in VASP, after a rough warm-up in PBEsol, 2 runs (164 to 166 atoms): 1,912 to 3,168 s each on 16 vCPUs (AMD EPYC).", "rev-vdW-DF2 force constants and dipole derivatives by finite differences in VASP, after a rough warm-up in PBEsol, 29 runs (164 to 166 atoms): 1,149 to 10,875 s each on 16 vCPUs (AMD EPYC, Intel Xeon).", "PBEsol relaxation in VASP, after a rough warm-up in PBEsol, 2 runs (164 to 166 atoms): 1,626 to 2,406 s each on 16 vCPUs (AMD EPYC).", "PBEsol force constants and dipole derivatives by finite differences in VASP, after a rough warm-up in PBEsol, 29 runs (164 to 166 atoms): 576 to 4,957 s each on 16 vCPUs (AMD EPYC, Intel Xeon).", "PBEsol Born charges by perturbation theory in VASP, after a rough warm-up in PBEsol, 2 runs (164 to 166 atoms): 2,251 to 2,519 s each on 16 vCPUs (Intel Xeon).", "PBEsol forces in two fields along the normal in VASP, after a rough warm-up in PBEsol, 2 runs (164 to 166 atoms): 561 to 786 s each on 16 vCPUs (AMD EPYC)."]}